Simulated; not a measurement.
{"formula": "AgAuIn2S4", "space_group": "I-42m", "property": "electronic permittivity and Born charges", "method": {"name": "HSE06 perturbation theory, with the ions held, on the structure from r²SCAN+rVV10", "program": "dft", "known_error": "In our tests of HSE06 on 19 crystals without moments, the electronic permittivity was typically 2% from the measured one, and at worst 35% too low."}, "notes": ["The remaining notes are on the crystal's structure and ground state.", "The ground state's two gaps alone don't show whether spin–orbit coupling has inverted the bands.", "r²SCAN+rVV10 puts Cu's and Ag's filled d levels too high, so such a compound's gap is typically 0.6 to 1.1 eV too narrow, and can close."], "caution": "Some of these results are doubtful; see the notes after them.", "structure": {"cell": {"a": 5.677, "c": 11.906}, "sites": [["Ag", "2a", 0, 0, 0], ["Au", "2b", 0, 0, 0.5], ["In", "4d", 0, 0.5, 0.25], ["S", "8i", 0.2477, 0.2477, 0.3729]], "relaxed_in": "r²SCAN+rVV10", "starting_structure": "a calculated one from the Alexandria database"}, "values": {"electronic_permittivity": null, "refractive_index": null, "principal_refractive_indices": null, "birefringence": null, "reflectance_below_the_gap": null, "electronic_polarisability_Å3_per_formula_unit": null, "electronic_permittivity_tensor": null, "born_charges_e": null}, "ground_state": {"method": "r²SCAN+rVV10", "program": "dft", "energy_above_hull_meV_per_atom": 94, "magnetic_order": "none"}, "notes_on_the_results": {"notes": ["The numbers that follow are only as calculated, and are too unsure to count as results. The response to a field didn't converge with the k-points of our usual mesh, and no finer one was run.", "Electronic permittivity ε∞, with the ions held: 6.61 in the plane of a and b and 6.90 along c, with a mean of 6.71. Well below the gap and above the vibrations, the mean gives a refractive index of 2.590, and the birefringence is 0.055, with the higher index for a field along c.", "Born charges in e, as means over directions: Ag +1.18, Au +1.51, In +2.90 (principal values +2.54, +3.08 and +3.08), S −2.13 (principal values −2.81, −1.95 and −1.61).", "Where the gap without exact exchange is narrow or closed, as it is here, HSE06's electronic permittivity can be far off.", "Spin–orbit coupling more than halves the gap in r²SCAN+rVV10, so these values, which leave it out, may be far off.", "The structure's stability wasn't tested in HSE06. In r²SCAN+rVV10 a vibration at Γ is imaginary, at 33i cm⁻¹."]}, "run_times": {"this_property": ["HSE06 single point (8 atoms, 75 k-points): 47 s on 16 vCPUs (Intel Xeon).", "HSE06 DFPT permittivity and Born charges with their ground state (8 atoms, 75 k-points): 8.2 min on 32 vCPUs (Intel Xeon).", "Together these used 4.6 vCPU-hours."]}}